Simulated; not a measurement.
{"formula": "VWCo6", "space_group": "P-6m2", "property": "phonon-limited electrical resistivity", "method": {"name": "An attempt at harmonic phonons and their coupling to each spin's electrons by linear response in PBEsol, without spin–orbit coupling", "program": "dft", "known_error": "It leaves out magnons and disorder of the spins, and in our tests it gave 0.24 to 0.79 times the measured resistivities of seven magnets that are ordered at 300 K, and Fe's current a polarisation of 21%, against 77% measured in a film (arXiv:2412.20531)."}, "notes": ["It's in PBEsol since we don't run r²SCAN's linear response on magnets.", "The remaining notes are on the crystal's structure and ground state.", "r²SCAN puts the magnetic metals Cr, Fe and Co too low in energy beside many of their compounds, so one that has been made can seem unstable, most of all where that element is among its competing phases.", "r²SCAN can give a metal moments that are too large, or that the real one lacks, and can choose the wrong order."], "values": {"resistivity_300K_microohm_cm": null}, "structure": {"cell": {"a": 5.027, "c": 4.042}, "sites": [["V", "1a", 0, 0, 0], ["W", "1d", "1/3", "2/3", 0.5], ["Co", "3j", 0.505, 0.495, 0], ["Co", "3k", 0.8308, 0.1692, 0.5]], "relaxed_in": "r²SCAN", "starting_structure": "a calculated one, made by putting other elements into a structure from the Materials Project or the Crystallography Open Database and relaxing it with the learned potential PET-OMat"}, "ground_state": {"method": "r²SCAN", "program": "dft", "energy_above_hull_meV_per_atom": 74, "magnetic_order": "ferrimagnetic"}, "notes_on_the_results": {"notes": ["No value is given. PBEsol loses its moments, so the response would be of another state than the ground state's. Either state may be the real one."]}, "run_times": {"this_property": ["PBEsol single point, 3 runs (8 atoms): from 8 s (150 k-points, spin-polarised) to 47 s (1,200 k-points, spin-polarised) on 4 vCPUs (Intel Xeon), summing to 73 s.", "PBEsol relaxation (8 atoms, 576 k-points, spin-polarised, 6 steps): 52 s on 4 vCPUs (Intel Xeon).", "Together these used 8.3 vCPU-minutes."]}}